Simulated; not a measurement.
{"formula": "TlNbO4", "space_group": "P2/c", "property": "effective masses", "method": {"name": "r²SCAN without spin–orbit coupling or phonons, as the bare bands' conductivity masses, averaged over each edge's carriers at 300 K", "program": "The DFT code and BoltzTraP2 26.3.1", "known_error": "In our tests against HSE06 with spin–orbit coupling, r²SCAN's mean masses were 8% off for the electrons of 12 semiconductors and 13% off for the holes of nine, which were mostly too light."}, "notes": ["A carrier's mass is the harmonic mean over directions.", "The distance to the next band is the least at one k-point, among the states within 0.1 eV of the edge.", "Coordinates of k are in the reciprocal axes of the conventional cell.", "The remaining notes are on the crystal's structure and ground state.", "The gap in r²SCAN is typically 20 to 30% too narrow, by our tests."], "caution": "Some of these results are doubtful; see the notes after them.", "structure": {"cell": {"a": 4.999, "b": 5.9, "c": 5.222, "beta": 91.75}, "sites": [["Tl", "2e", 0, 0.1944, 0.25], ["Nb", "2f", 0.5, 0.6789, 0.25], ["O", "4g", 0.2468, 0.1205, 0.6049], ["O", "4g", 0.2915, 0.4041, 0.0533]], "relaxed_in": "r²SCAN", "starting_structure": "a calculated one, made by putting other elements into a structure from the Materials Project or the Crystallography Open Database and relaxing it with the learned potential PET-OMat"}, "values": {"electron_mass_mₑ": 0.97, "electron_masses_by_direction_mₑ": {"at 9° from [10−1]": 0.63, "along b": 1.0, "at 6° from [101]": 1.9}, "electron_density_of_states_mass_mₑ": 1.7, "effective_density_of_conduction_states_at_300_K_per_cm3": 5.4e+19, "conduction_bottom_at": "near k = (0.17, 0, −0.5)", "distance_to_the_next_conduction_band_eV": 0.18, "hole_mass_mₑ": 2.0, "hole_masses_by_direction_mₑ": {"at 16° from [10−1]": 1.3, "at 13° from [101]": 2.5, "along b": 3.4}, "hole_density_of_states_mass_mₑ": 8.0, "effective_density_of_valence_states_at_300_K_per_cm3": 5.7e+20, "valence_top_at": "zone-boundary point k = (0, 0.5, 0)", "distance_to_the_next_valence_band_eV": 0.01}, "ground_state": {"method": "r²SCAN", "program": "dft", "energy_above_hull_meV_per_atom": 0, "magnetic_order": "none"}, "notes_on_the_results": {"notes": ["HSE06 puts the valence top near k = (0.04, 0.27, 0.26), so the holes' masses may differ from these."]}, "run_times": {"this_property": ["r²SCAN single point with band energies, 2 runs (12 atoms, 60 k-points): 13 s (bands at 2 k-points) and 23 s (bands at 102 k-points) on 4 vCPUs (Intel Xeon).", "r²SCAN single point with band energies, 4 runs (12 atoms, 60 k-points): from 11 s to 17 s (both of those: bands at 320 k-points) on 16 vCPUs (Intel Xeon), summing to 55 s.", "BoltzTraP2, band interpolation and Boltzmann transport (12 atoms, 6 bands, 623 irreducible k-points): 9 s on 4 vCPUs (Intel Xeon).", "Together these used 18 vCPU-minutes."]}}